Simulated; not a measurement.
{"formula": "Fe(TeO3)F", "space_group": "P2_1/c", "property": "phonon spectrum", "method": {"name": "harmonic phonons by finite displacements in r²SCAN+U", "program": "The DFT code for the forces and phonopy 4.13 for the interpolation, with our own scripts for the force constants and sums", "known_error": "In our tests of r²SCAN on magnetic insulators, mostly with a U, the highest optical frequency at Γ, without any longitudinal shift, was typically 1% from the measured one and at worst 35% (17 crystals), and the entropy, which lacks the spins' part, up to 22% too low (4)."}, "notes": ["The force constants are from frozen waves at 8 distinct wavevectors, on a superlattice that is at least 10 Å across.", "The LO–TO splitting is from Born charges and ε∞ found by perturbation theory with PBEsol+U, on the crystal as relaxed in PBEsol+U, with a U of 3.5 eV on Fe, so the longitudinal modes and the highest frequency are less sure than the rest.", "The optical frequencies at Γ are without the shift of the longitudinal modes.", "The sums over the modes are given whether or not the crystal survives to each temperature, and leave out anharmonicity, thermal expansion and the spins' part.", "An instability between the calculated wavevectors could be missed, as could a weak one to a uniform strain.", "The Debye temperature is that of a Debye spectrum with the same mean frequency, and can lie far from the usual one, which rests on the sound waves.", "The dispersion's lines are in the reciprocal axes of the conventional cell, and run from Γ up to the wave that doubles the primitive cell. A point with * is interpolated, which is least sure for the lowest branches, and can make a real mode imaginary. At ζ = 0 the longitudinal modes have their shift for that direction.", "Wavevectors q are in the reciprocal axes of the conventional cell.", "The values leave out spin–orbit coupling.", "The remaining notes are on the crystal's structure and ground state.", "In our tests on oxides, the gap in r²SCAN with a U missed measured ones by 0.5 eV on average, and was about as often too wide as too narrow.", "r²SCAN+U can choose the wrong magnetic order, or give one to a crystal that really has none."], "structure": {"cell": {"a": 5.114, "b": 5.103, "c": 12.835, "beta": 105.42}, "sites": [["Fe", "4e", 0.1102, 0.2458, 0.072], ["Te", "4e", 0.3219, 0.1921, 0.832], ["O", "4e", 0.0762, 0.0787, 0.7031], ["O", "4e", 0.1221, 0.0651, 0.929], ["O", "4e", 0.4565, 0.11, 0.1569], ["F", "4e", 0.2372, 0.5627, 0.0099]], "relaxed_in": "r²SCAN+U (U = 2.5 eV on Fe)", "starting_structure": "a measured one from the Crystallography Open Database"}, "values": {"has_imaginary_modes": false, "highest_frequency_cm-1": 790, "optical_frequencies_at_gamma_cm-1": [61, 69, 76, 85, 106, 110, 116, 120, 136, 140, 143, 154, 168, 172, 177, 178, 187, 192, 193, 195, 211, 215, 225, 227, 235, 240, 240, 248, 264, 266, 271, 278, 280, 286, 298, 310, 324, 325, 327, 338, 338, 372, 372, 375, 376, 384, 392, 414, 418, 439, 446, 454, 456, 477, 504, 505, 533, 583, 629, 637, 651, 659, 659, 685, 752, 757, 761, 765, 775], "highest_longitudinal_frequency_at_gamma_cm-1": 790, "frequencies_at_zone_boundary_cm-1": {"q = (0, 0, 1/2)": [38, 38, 40, 40, 79, 79, 94, 94, 108, 108, 124, 124, 137, 137, 160, 160, 179, 179, 180, 180, 192, 192, 206, 206, 220, 220, 236, 236, 245, 245, 257, 257, 266, 266, 283, 283, 294, 294, 324, 324, 332, 332, 340, 340, 374, 374, 379, 379, 391, 391, 416, 416, 449, 449, 462, 462, 494, 494, 531, 531, 620, 620, 646, 646, 659, 659, 753, 753, 762, 762, 771, 771], "q = (0, 1/2, 0)": [59, 59, 77, 77, 88, 88, 100, 100, 106, 106, 125, 125, 151, 151, 168, 168, 173, 173, 178, 178, 191, 191, 205, 205, 212, 212, 223, 223, 249, 249, 253, 253, 268, 268, 285, 285, 300, 300, 312, 312, 318, 318, 344, 344, 378, 378, 382, 382, 399, 399, 429, 429, 442, 442, 463, 463, 504, 504, 541, 541, 592, 592, 646, 646, 670, 670, 687, 687, 779, 779, 780, 780], "q = (0, 1/2, 1/2)": [59, 59, 78, 78, 95, 95, 101, 101, 103, 103, 118, 118, 151, 151, 166, 166, 176, 176, 186, 186, 190, 190, 197, 197, 214, 214, 233, 233, 238, 238, 249, 249, 274, 274, 284, 284, 307, 307, 308, 308, 315, 315, 344, 344, 378, 378, 382, 382, 395, 395, 439, 439, 446, 446, 449, 449, 521, 521, 526, 526, 593, 593, 646, 646, 671, 671, 688, 688, 779, 779, 780, 780], "q = (1/2, 0, 0)": [64, 65, 82, 83, 86, 94, 99, 107, 112, 117, 130, 134, 137, 152, 155, 157, 160, 161, 182, 185, 185, 185, 212, 213, 218, 219, 236, 239, 243, 247, 253, 255, 270, 277, 281, 284, 298, 302, 312, 315, 319, 324, 329, 335, 373, 375, 375, 385, 403, 411, 412, 413, 431, 451, 452, 461, 496, 498, 501, 513, 600, 620, 639, 653, 673, 691, 747, 755, 762, 763, 774, 776], "q = (1/2, 1/2, 0)": [64, 64, 80, 80, 90, 90, 101, 101, 121, 121, 130, 130, 148, 148, 164, 164, 175, 175, 194, 194, 198, 198, 206, 206, 211, 211, 225, 225, 243, 243, 247, 247, 258, 258, 289, 289, 298, 298, 317, 317, 329, 329, 352, 352, 371, 371, 375, 375, 403, 403, 429, 429, 435, 435, 446, 446, 487, 487, 501, 501, 606, 606, 648, 648, 686, 686, 738, 738, 754, 754, 759, 759], "q = (1/2, 1/2, 1/2)": [64, 64, 78, 78, 98, 98, 104, 104, 117, 117, 128, 128, 148, 148, 159, 159, 183, 183, 187, 187, 193, 193, 208, 208, 210, 210, 228, 228, 245, 245, 249, 249, 257, 257, 291, 291, 297, 297, 319, 319, 325, 325, 350, 350, 373, 373, 376, 376, 402, 402, 427, 427, 435, 435, 448, 448, 493, 493, 494, 494, 606, 606, 648, 648, 686, 686, 738, 738, 754, 754, 759, 759], "q = (1/2, 0, 1/2)": [75, 75, 84, 84, 87, 87, 98, 98, 113, 113, 132, 132, 140, 140, 150, 150, 172, 172, 185, 185, 187, 187, 205, 205, 225, 225, 237, 237, 241, 241, 253, 253, 275, 275, 286, 286, 298, 298, 310, 310, 319, 319, 337, 337, 371, 371, 386, 386, 404, 404, 408, 408, 446, 446, 456, 456, 498, 498, 505, 505, 610, 610, 643, 643, 685, 685, 751, 751, 762, 762, 775, 775]}, "dispersion_cm-1": {"(ζ, 0, 0)": {"ζ = 0": [0, 0, 0, 61, 69, 76, 85, 106, 110, 116, 120, 136, 140, 148, 154, 168, 172, 177, 178, 187, 192, 193, 195, 211, 215, 225, 227, 235, 240, 240, 248, 264, 270, 271, 278, 280, 286, 299, 324, 325, 327, 338, 338, 350, 372, 373, 375, 376, 392, 393, 414, 418, 439, 446, 454, 456, 477, 504, 523, 533, 629, 630, 637, 651, 659, 659, 745, 752, 761, 765, 775, 776], "ζ = 1/4*": [41, 41, 67, 69, 78, 87, 89, 108, 114, 118, 120, 130, 132, 142, 156, 167, 175, 175, 183, 186, 190, 192, 199, 204, 221, 224, 227, 237, 239, 243, 250, 259, 264, 278, 281, 298, 299, 303, 307, 309, 324, 325, 338, 342, 367, 373, 382, 383, 397, 398, 415, 416, 436, 449, 452, 463, 482, 496, 518, 522, 602, 623, 651, 651, 668, 683, 743, 747, 763, 765, 775, 776], "ζ = 1/2": [64, 65, 82, 83, 86, 94, 99, 107, 112, 117, 130, 134, 137, 152, 155, 157, 160, 161, 182, 185, 185, 185, 212, 213, 218, 219, 236, 239, 243, 247, 253, 255, 270, 277, 281, 284, 298, 302, 312, 315, 319, 324, 329, 335, 373, 375, 375, 385, 403, 411, 412, 413, 431, 451, 452, 461, 496, 498, 501, 513, 600, 620, 639, 653, 673, 691, 747, 755, 762, 763, 774, 776]}, "(0, ζ, 0)": {"ζ = 0": [0, 0, 0, 61, 70, 76, 85, 106, 110, 116, 120, 136, 143, 149, 154, 172, 173, 177, 178, 188, 192, 193, 195, 211, 215, 225, 231, 235, 240, 243, 254, 264, 266, 271, 280, 286, 286, 298, 310, 324, 325, 327, 338, 343, 372, 372, 375, 384, 389, 401, 414, 418, 439, 446, 456, 477, 495, 504, 505, 571, 583, 630, 637, 651, 659, 665, 685, 757, 761, 765, 775, 790], "ζ = 1/4*": [37, 47, 58, 72, 72, 79, 95, 104, 109, 117, 126, 130, 142, 156, 158, 166, 169, 171, 176, 181, 181, 190, 207, 213, 214, 228, 233, 234, 235, 246, 252, 253, 266, 279, 279, 282, 294, 299, 311, 315, 322, 327, 340, 342, 370, 379, 379, 386, 387, 401, 422, 424, 444, 445, 455, 475, 497, 503, 517, 563, 585, 609, 639, 652, 664, 668, 680, 723, 771, 772, 782, 786], "ζ = 1/2": [59, 59, 77, 77, 88, 88, 100, 100, 106, 106, 125, 125, 151, 151, 168, 168, 173, 173, 178, 178, 191, 191, 205, 205, 212, 212, 223, 223, 249, 249, 253, 253, 268, 268, 285, 285, 300, 300, 312, 312, 318, 318, 344, 344, 378, 378, 382, 382, 399, 399, 429, 429, 442, 442, 463, 463, 504, 504, 541, 541, 592, 592, 646, 646, 670, 670, 687, 687, 779, 779, 780, 780]}, "(0, 0, ζ)": {"ζ = 0": [0, 0, 0, 67, 69, 76, 85, 106, 110, 116, 120, 136, 140, 143, 154, 168, 172, 177, 178, 187, 192, 193, 195, 213, 215, 227, 233, 235, 240, 243, 248, 264, 271, 273, 278, 280, 286, 308, 324, 325, 327, 338, 338, 339, 372, 375, 376, 381, 393, 394, 414, 418, 446, 454, 456, 471, 477, 504, 526, 533, 618, 629, 637, 651, 659, 659, 749, 752, 757, 761, 765, 775], "ζ = 1/4*": [20, 20, 42, 56, 58, 84, 90, 102, 110, 117, 122, 126, 138, 140, 156, 164, 175, 179, 179, 185, 192, 194, 198, 211, 216, 224, 234, 237, 243, 244, 250, 263, 266, 271, 280, 284, 285, 304, 325, 325, 329, 336, 340, 340, 373, 375, 377, 381, 392, 393, 415, 417, 447, 452, 458, 467, 484, 501, 528, 533, 618, 624, 642, 649, 659, 659, 752, 752, 758, 763, 767, 774], "ζ = 1/2": [38, 38, 40, 40, 79, 79, 94, 94, 108, 108, 124, 124, 137, 137, 160, 160, 179, 179, 180, 180, 192, 192, 206, 206, 220, 220, 236, 236, 245, 245, 257, 257, 266, 266, 283, 283, 294, 294, 324, 324, 332, 332, 340, 340, 374, 374, 379, 379, 391, 391, 416, 416, 449, 449, 462, 462, 494, 494, 531, 531, 620, 620, 646, 646, 659, 659, 753, 753, 762, 762, 771, 771]}}, "density_of_states": {"bin_width_cm-1": 40, "percent_of_modes": [0, 5, 8, 7, 10, 8, 8, 8, 5, 8, 4, 5, 5, 1, 1, 2, 5, 2, 3, 5]}, "mean_frequency_cm-1": 335, "mean_frequency_by_element_cm-1": {"Fe": 258, "Te": 182, "O": 427, "F": 291}, "debye_temperature_of_the_mean_frequency_K": 643, "widest_gap_cm-1": 12, "branch_groups": [{"branches": 44, "range_cm-1": [0, 360], "kinetic_energy_percent": {"O": 35, "Te": 24, "Fe": 21, "F": 20}}, {"branches": 16, "range_cm-1": [367, 571], "kinetic_energy_percent": {"O": 61, "F": 20, "Fe": 15}}, {"branches": 12, "range_cm-1": [583, 790], "kinetic_energy_percent": {"O": 92}}], "zero_point_energy_meV_per_atom": 62.4, "vibrational_free_energy_meV_per_atom": {"50 K": 62, "100 K": 60, "200 K": 50, "298 K": 32, "600 K": -60, "1000 K": -239}, "vibrational_entropy_J_per_K_mol_atoms": {"50 K": 1.6, "100 K": 5.6, "200 K": 14.1, "298 K": 21.2, "600 K": 36.4, "1000 K": 48.6}, "isochoric_heat_capacity_J_per_K_mol_atoms": {"50 K": 3.3, "100 K": 8.7, "200 K": 16.0, "298 K": 19.6, "600 K": 23.3, "1000 K": 24.3}, "isochoric_specific_heat_at_298_K_J_per_g_K": 0.469, "mean_on_site_force_constant_N_per_m": {"Fe": 269, "Te": 443, "O": 215, "F": 109}, "rms_displacement_along_one_axis_at_298_K_Å": {"Fe": 0.079, "Te": 0.078, "O": 0.1, "F": 0.099}, "rms_displacement_along_one_axis_at_0_K_Å": {"Fe": 0.04, "Te": 0.034, "O": 0.06, "F": 0.061}, "rms_displacement_by_axis_at_298_K_Å": {"Fe": {"a": 0.088, "b": 0.078, "c": 0.073}, "Te": {"a": 0.078, "b": 0.086, "c": 0.07}, "O": {"a": 0.104, "b": 0.104, "c": 0.091}, "F": {"a": 0.094, "b": 0.097, "c": 0.109}}}, "ground_state": {"method": "r²SCAN+U", "program": "dft", "energy_above_hull_meV_per_atom": 0, "magnetic_order": "antiferromagnetic"}, "notes_on_the_results": {"notes": ["The zone's boundary is listed only where a wave doubles the cell. The softest mode there has 53% of its kinetic energy on Te, 22% on Fe and 18% on O, and moves the atoms mostly along b. O moves furthest.", "The forces are those of its calculated antiferromagnetic order at 0 K."]}, "run_times": {"this_property": ["r²SCAN+U single point, 163 runs (spin-polarised): from 22 s (24 atoms, 64 k-points) to 2.0 min (48 atoms, 32 k-points) on 16 vCPUs (AMD EPYC), summing to 3.1 h.", "PBEsol+U single point (24 atoms, 32 k-points, spin-polarised): 67 s on 4 vCPUs (AMD EPYC).", "PBEsol+U single point (24 atoms, 120 k-points, spin-polarised): 34 s on 16 vCPUs (AMD EPYC).", "PBEsol+U relaxation (24 atoms, 32 k-points, spin-polarised, 7 steps): 27 s on 16 vCPUs (AMD EPYC).", "PBEsol+U single point with band energies, 2 runs (24 atoms, 120 k-points, spin-polarised): 51 s (bands at 32 k-points) and 58 s (bands at 89 k-points) on 16 vCPUs (AMD EPYC).", "PBEsol+U DFPT permittivity and Born charges with their ground state (24 atoms, 60 k-points, 240-point k-mesh for the field's response in a reduced basis, spin-polarised): 8.7 min on 16 vCPUs (AMD EPYC).", "phonopy, phonon spectrum and thermal properties from given force constants (24 atoms): 7 s on 4 vCPUs (AMD EPYC).", "phonopy, phonon density of states from given force constants (24 atoms): 3 s on 4 vCPUs (AMD EPYC).", "phonopy, phonon dispersion from given force constants (24 atoms): 2 s on 4 vCPUs (AMD EPYC).", "Together these used 53 vCPU-hours."]}}